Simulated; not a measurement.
{"material": "amorphous SiO₂/largely crystalline HfO₂ with an oxide layer of 75% Pb and 25% Ce", "family": "dipole layers between amorphous silica and largely crystalline hafnia", "design": {"dopant": "Pb", "codopant": "Ce", "share": 25}, "added_cations_1e14_per_cm2": {"Ce": 1.81, "Pb": 5.44}, "method": "Learned potentials made this structure. NEP89 quenched the two films, and PET-MAD relaxed them, and then, with every mass set to 25 u, melted the middle of the stack at 5000 K, held it at 3200 K for 4.5 ps, cooled it to 1400 K in 9 ps and then to 100 K, and relaxed it. r²SCAN at 500 eV (PAW, Γ point, dipole correction) then relaxed it for up to 12 steps, towards 0.12 eV/Å. Atoms tagged 0 stayed where the potentials put them, and those tagged 2 moved as one body. The undoped stacks' and crystalline oxides' values were calculated beforehand in the DFT code, with the same PAW files. A threshold shift is the vacuum step of a blank, which is the same stack with a layer of HfO₂, less this stack's.", "check_against_measurements": "This method missed its check: for six elements, differences between mean shifts were 0.32 V off, where 0.25 was allowed and predicting no change gives 0.44. That supports a large change's direction, and not its size. The other quantities are unchecked. No measured shift was compared for Ce. No measured shift was compared for Pb.", "limits": "There is no silicon channel, gate metal or fixed charge, and the layer was put at the interface by hand. The potentials have no explicit long-range electrostatics. PET-MAD's energies favour large dipoles more than r²SCAN's do, so it probably exaggerates differences between layers. The slab's free faces can set its gap. The melt's height is fixed by an assumed volume for each oxide, which the added thickness mostly repeats.", "note": "This is one small glass. Its step scatters from glass to glass by 0.6 to 1.2 V, depending on the layer, so only the mean of many is a prediction. A state's shares are as the DFT code divides it among the atoms, and another division would give other shares.", "zero_of_the_shifts": "The blank only adds HfO₂ to HfO₂, which should shift nothing, yet its vacuum step lies 0.26 ± 0.05 V from that of the stack with no layer, for an unknown cause. So the zero of these shifts is unsure by about that much, and those from the blank were mostly more negative than the measured ones.", "threshold_shift_of_all_cells_V": {"mean": -0.707, "standard_error": 0.065, "cells": 122, "mean_from_the_stack_with_no_layer": -0.448}, "r2SCAN": {"vacuum_step_hafnia_less_silica_eV": -0.503, "slab_gap_eV": 1.542, "highest_filled_state_shares": {"Si": 0.01, "O": 0.74, "Hf": 0.03, "Pb": 0.18, "Ce": 0.04}, "lowest_empty_state_shares": {"Si": 0.0, "O": 0.04, "Hf": 0.0, "Pb": 0.0, "Ce": 0.96}, "threshold_shift_V": -1.363, "largest_force_left_eV_per_angstrom": 0.106, "dopants": {"Ce": {"effective_coordination_number": 5.62, "oxygen_bond_angstrom": 2.281, "share_of_its_oxygens_on_Si": 0.57, "share_of_its_oxygens_on_Hf": 0.64}, "Pb": {"effective_coordination_number": 3.73, "oxygen_bond_angstrom": 2.385, "share_of_its_oxygens_on_Si": 0.46, "share_of_its_oxygens_on_Hf": 0.62}}, "Si_O_Si_bridges": 41, "oxygens_on_one_Si": 14, "O_O_bonds": 0}, "structure_from_the_learned_potentials": {"cell_angstrom": [10.5, 10.5, 30.0], "elements": "Si O O O O Si O Si O O O O O O O O Si O O O O Si Si O Si Si Si Si O O O O O O O O O Si O O O Si Si O O O Si O Si Si Si Si O O Si O O O O O O O Si Si O O Si Si O Si O O O O O O O Hf O O O O O O Hf Hf Hf Hf Hf Hf Hf O O Hf Hf Hf Hf Hf Hf Hf Hf Hf Hf O O O O O Hf O O O Hf O O Hf O O O O O O O O O O O O O Hf O O Hf O O O O O Hf O O O O O O Pb O Pb Pb O O Pb Pb O O O O O Ce Ce Pb O", "tags": "000001100110010111111111100010001000000110111110011101001001010011111110221112121112121112222121111112212212211121221112221222122211222211122112111111111111111111", "positions_angstrom": [[9.438, 1.567, 7.53], [3.667, 6.087, 7.69], [10.252, 8.343, 5.91], [7.912, 2.169, 7.683], [0.241, 3.894, 8.811], [5.941, 4.409, 15.696], [6.582, 2.844, 11.98], [0.986, 3.529, 7.438], [6.335, 0.138, 7.445], [6.549, 5.36, 11.616], [5.833, 0.448, 11.54], [3.45, 8.221, 9.213], [4.907, 9.695, 5.553], [0.398, 1.493, 11.325], [9.073, 8.654, 8.409], [6.712, 9.567, 14.118], [1.004, 5.931, 12.501], [2.922, 0.92, 12.072], [0.545, 5.419, 11.03], [7.537, 4.35, 16.044], [8.095, 5.631, 19.396], [6.332, 6.8, 10.993], [8.302, 9.794, 14.455], [2.397, 4.062, 15.542], [10.054, 4.851, 9.901], [6.342, 1.71, 7.8], [2.511, 9.424, 8.623], [1.383, 8.343, 6.113], [10.446, 7.181, 12.887], [2.467, 2.821, 7.56], [5.47, 8.047, 7.493], [5.261, 2.635, 6.984], [9.226, 3.564, 10.55], [9.355, 0.16, 6.749], [1.267, 4.969, 6.764], [10.402, 2.577, 6.674], [9.43, 6.233, 9.15], [3.481, 10.419, 5.964], [10.253, 1.352, 8.924], [1.921, 10.232, 9.884], [5.27, 6.595, 9.78], [2.72, 5.62, 6.443], [6.883, 4.27, 12.776], [8.357, 4.564, 13.317], [6.066, 1.963, 9.394], [5.782, 7.808, 12.152], [1.61, 0.407, 11.366], [7.583, 8.795, 6.164], [6.082, 9.27, 6.629], [6.701, 1.602, 10.86], [6.01, 8.105, 13.812], [9.018, 7.701, 9.668], [2.229, 6.995, 5.679], [8.278, 1.206, 10.698], [9.071, 9.065, 6.82], [2.196, 9.582, 5.394], [9.069, 9.45, 13.04], [1.453, 8.596, 7.719], [3.56, 4.339, 5.776], [7.588, 7.566, 10.366], [3.37, 10.364, 7.605], [10.004, 8.425, 10.701], [4.518, 7.212, 8.502], [3.714, 2.834, 6.463], [7.027, 6.964, 14.284], [0.652, 4.801, 13.615], [10.232, 8.687, 12.267], [0.941, 3.823, 14.892], [1.076, 9.612, 12.301], [9.673, 1.96, 10.368], [4.464, 8.261, 14.273], [3.457, 1.497, 5.534], [0.232, 9.77, 22.579], [3.736, 1.996, 22.787], [10.398, 4.125, 18.942], [7.158, 8.815, 18.641], [5.854, 0.656, 20.266], [7.235, 0.524, 24.168], [5.309, 3.149, 20.993], [7.231, 9.769, 22.581], [3.29, 0.732, 16.636], [8.932, 6.474, 17.109], [2.452, 2.971, 20.889], [5.483, 6.93, 24.599], [7.067, 4.22, 20.438], [3.734, 0.522, 24.167], [10.336, 8.245, 16.789], [7.244, 9.724, 20.416], [8.797, 4.474, 17.732], [1.983, 8.361, 23.064], [8.984, 3.114, 23.083], [8.982, 4.488, 24.553], [1.985, 1.674, 24.603], [3.102, 2.866, 17.061], [5.484, 8.36, 23.063], [0.045, 9.563, 20.466], [10.053, 1.64, 16.057], [1.893, 10.499, 17.956], [3.646, 8.081, 20.19], [3.693, 4.453, 20.145], [3.984, 1.281, 20.517], [7.233, 5.78, 24.178], [3.733, 5.781, 24.177], [5.516, 8.39, 20.911], [8.983, 6.929, 24.599], [5.482, 9.735, 24.53], [8.812, 8.692, 15.522], [1.981, 4.488, 24.552], [5.484, 3.112, 23.084], [8.564, 0.791, 14.984], [7.096, 3.446, 18.613], [0.966, 0.754, 19.768], [0.233, 5.78, 24.177], [3.113, 4.53, 18.2], [3.731, 4.52, 22.598], [0.234, 0.524, 24.167], [0.348, 8.707, 18.716], [0.198, 10.347, 16.57], [2.05, 8.734, 16.816], [0.232, 4.522, 22.597], [5.483, 4.488, 24.552], [7.234, 4.522, 22.597], [1.794, 8.534, 21.006], [0.234, 1.999, 22.788], [8.986, 9.733, 24.532], [1.982, 6.93, 24.597], [4.099, 2.227, 18.811], [3.734, 7.244, 22.782], [0.232, 7.243, 22.78], [8.984, 8.359, 23.064], [5.816, 4.275, 14.036], [8.91, 0.427, 20.048], [1.985, 3.112, 23.083], [8.984, 1.672, 24.605], [7.233, 7.243, 22.781], [7.235, 1.998, 22.789], [9.065, 2.212, 17.732], [8.867, 3.145, 20.928], [10.034, 2.189, 19.504], [5.486, 1.673, 24.606], [1.984, 9.735, 24.532], [5.51, 5.511, 19.938], [8.914, 8.47, 20.986], [3.729, 9.769, 22.579], [5.084, 3.131, 16.288], [0.333, 5.863, 20.44], [2.743, 6.182, 20.368], [3.14, 6.372, 16.614], [6.242, 1.576, 17.79], [4.311, 7.564, 18.398], [10.165, 4.048, 15.94], [3.433, 8.289, 11.966], [2.704, 9.782, 14.987], [0.44, 6.908, 15.526], [3.327, 10.083, 19.481], [1.262, 2.012, 17.542], [0.789, 2.239, 14.588], [5.425, 5.773, 16.435], [6.408, 6.908, 18.375], [8.978, 6.052, 14.808], [4.8, 1.334, 13.206], [2.505, 6.406, 12.518]]}, "structure_after_r2SCAN": {"cell_angstrom": [10.5, 10.5, 30.0], "elements": "Si O O O O Si O Si O O O O O O O O Si O O O O Si Si O Si Si Si Si O O O O O O O O O Si O O O Si Si O O O Si O Si Si Si Si O O Si O O O O O O O Si Si O O Si Si O Si O O O O O O O Hf O O O O O O Hf Hf Hf Hf Hf Hf Hf O O Hf Hf Hf Hf Hf Hf Hf Hf Hf Hf O O O O O Hf O O O Hf O O Hf O O O O O O O O O O O O O Hf O O Hf O O O O O Hf O O O O O O Pb O Pb Pb O O Pb Pb O O O O O Ce Ce Pb O", "tags": "000001100110010111111111100010001000000110111110011101001001010011111110221112121112121112222121111112212212211121221112221222122211222211122112111111111111111111", "positions_angstrom": [[9.438, 1.567, 7.53], [3.667, 6.087, 7.69], [10.252, 8.343, 5.91], [7.912, 2.169, 7.683], [0.241, 3.894, 8.811], [5.918, 4.184, 15.624], [6.533, 2.755, 11.923], [0.986, 3.529, 7.438], [6.335, 0.138, 7.445], [6.585, 5.279, 11.558], [5.837, 0.338, 11.504], [3.45, 8.221, 9.213], [4.907, 9.695, 5.553], [0.372, 1.461, 11.326], [9.073, 8.654, 8.409], [6.692, 9.347, 14.139], [1.015, 5.819, 12.505], [2.913, 0.881, 12.053], [0.521, 5.365, 11.029], [7.506, 4.124, 15.976], [8.015, 5.366, 19.327], [6.337, 6.734, 10.974], [8.29, 9.569, 14.43], [2.356, 3.802, 15.456], [10.027, 4.831, 9.892], [6.342, 1.71, 7.8], [2.511, 9.424, 8.623], [1.383, 8.343, 6.113], [10.518, 7.113, 12.901], [2.467, 2.821, 7.56], [5.47, 8.047, 7.493], [5.261, 2.635, 6.984], [9.19, 3.534, 10.512], [9.355, 0.16, 6.749], [1.267, 4.969, 6.764], [10.402, 2.577, 6.674], [9.43, 6.233, 9.15], [3.481, 10.419, 5.964], [10.253, 1.352, 8.924], [1.9, 10.22, 9.875], [5.277, 6.561, 9.756], [2.72, 5.62, 6.443], [6.867, 4.16, 12.715], [8.35, 4.392, 13.254], [6.037, 1.916, 9.384], [5.75, 7.678, 12.165], [1.587, 0.376, 11.369], [7.583, 8.795, 6.164], [6.082, 9.27, 6.629], [6.681, 1.51, 10.832], [5.979, 7.894, 13.835], [9.008, 7.691, 9.663], [2.229, 6.995, 5.679], [8.264, 1.152, 10.661], [9.071, 9.065, 6.82], [2.196, 9.582, 5.394], [9.025, 9.31, 12.983], [1.453, 8.596, 7.719], [3.56, 4.339, 5.776], [7.582, 7.546, 10.378], [3.37, 10.364, 7.605], [10.034, 8.354, 10.69], [4.518, 7.212, 8.502], [3.714, 2.834, 6.463], [6.981, 6.737, 14.276], [0.628, 4.652, 13.57], [10.248, 8.599, 12.256], [0.889, 3.611, 14.811], [1.057, 9.57, 12.291], [9.651, 1.934, 10.367], [4.439, 8.051, 14.297], [3.457, 1.497, 5.534], [0.136, 9.498, 22.501], [3.64, 1.724, 22.709], [10.347, 3.862, 18.882], [7.074, 8.547, 18.575], [5.775, 0.383, 20.193], [7.139, 0.251, 24.09], [5.22, 2.877, 20.905], [7.135, 9.497, 22.503], [3.316, 0.475, 16.581], [8.918, 6.23, 17.047], [2.368, 2.694, 20.801], [5.387, 6.658, 24.521], [6.973, 3.963, 20.367], [3.638, 0.25, 24.088], [10.359, 8.003, 16.733], [7.171, 9.462, 20.348], [8.749, 4.216, 17.681], [1.887, 8.089, 22.986], [8.888, 2.842, 23.005], [8.886, 4.216, 24.475], [1.889, 1.401, 24.525], [3.09, 2.622, 16.972], [5.388, 8.088, 22.985], [-0.032, 9.302, 20.393], [10.057, 1.408, 16.007], [1.883, 10.265, 17.898], [3.565, 7.813, 20.132], [3.609, 4.186, 20.075], [3.914, 1.014, 20.457], [7.137, 5.508, 24.1], [3.637, 5.508, 24.099], [5.435, 8.122, 20.838], [8.887, 6.657, 24.521], [5.386, 9.462, 24.452], [8.864, 8.417, 15.416], [1.885, 4.216, 24.474], [5.388, 2.84, 23.006], [8.537, 0.552, 14.995], [7.027, 3.191, 18.537], [0.888, 0.486, 19.673], [0.137, 5.507, 24.098], [3.116, 4.271, 18.11], [3.635, 4.248, 22.52], [0.138, 0.251, 24.089], [0.311, 8.436, 18.654], [0.205, 10.102, 16.495], [2.043, 8.501, 16.753], [0.136, 4.249, 22.519], [5.387, 4.216, 24.474], [7.138, 4.25, 22.519], [1.703, 8.259, 20.932], [0.138, 1.726, 22.71], [8.89, 9.461, 24.454], [1.886, 6.657, 24.519], [4.016, 1.922, 18.73], [3.638, 6.972, 22.704], [0.136, 6.971, 22.702], [8.888, 8.087, 22.986], [5.786, 4.134, 13.963], [8.828, 0.172, 19.989], [1.889, 2.84, 23.005], [8.888, 1.4, 24.527], [7.137, 6.971, 22.703], [7.139, 1.726, 22.711], [9.034, 1.961, 17.673], [8.767, 2.886, 20.848], [9.956, 1.93, 19.469], [5.39, 1.4, 24.528], [1.888, 9.463, 24.454], [5.418, 5.26, 19.887], [8.834, 8.204, 20.904], [3.633, 9.496, 22.501], [5.065, 2.882, 16.17], [0.228, 5.643, 20.369], [2.641, 5.905, 20.275], [3.094, 6.131, 16.528], [6.198, 1.292, 17.72], [4.243, 7.299, 18.34], [10.129, 3.815, 15.873], [3.41, 8.163, 12.013], [2.672, 9.594, 14.941], [0.466, 6.615, 15.516], [3.263, 9.803, 19.429], [1.259, 1.758, 17.429], [0.708, 2.036, 14.47], [5.383, 5.524, 16.387], [6.317, 6.639, 18.305], [8.975, 5.839, 14.793], [4.794, 1.233, 13.179], [2.536, 6.241, 12.502]]}, "run_times": ["melt and quench of 2 cells with the learned potential PET-MAD, 64 runs (162 atoms): 2,190 to 7,304 s each on 4 vCPUs (AMD EPYC, Intel Xeon).", "r²SCAN relaxation, 128 runs (162 atoms): 320 to 14,587 s each on 16 vCPUs (AMD EPYC, Intel Xeon).", "HSE06 single point, 3 runs (162 atoms): 591 to 923 s each on 16 vCPUs (AMD EPYC)."]}